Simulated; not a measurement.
{"material": "amorphous Sn₁₃Sb₈Te₇₉", "nominal_atomic_percent": {"Sb": 8.0, "Sn": 13.0, "Te": 79.0}, "how_its_cells_were_made": "A learned potential (a NEP) cooled 6 melts of about 100 atoms (starting temperature 1200 K) at 0.7 to 2.1 K/ps, under 0.3 GPa, and another, PET-MAD, annealed them. VASP, in r²SCAN+rVV10 without spin, then relaxed each glass's atoms and volume at 0 K. The melts were cooled under a load, which was chosen to bring six trial glasses near their measured densities. So fast a quench leaves more disorder than a real glass has, and the composition may really crystallise or unmix.", "cell": "Number 2 of 6. One cell's values scatter about the glass's.", "atoms_in_the_cell": {"Sb": 8, "Sn": 13, "Te": 79}, "structure": {"method": "A learned potential's quench, last relaxed in r²SCAN+rVV10 by our DFT code.", "cubic_cell_side_angstrom": 15.161, "positions_angstrom": {"Sb": [[14.54, 6.71, 14.94], [0.34, 2.94, 0.63], [5.56, 10.73, 14.7], [0.93, 14.03, 1.46], [14.72, 9.33, 2.76], [3.31, 7.63, 0.5], [2.17, 10.94, 9.73], [7.77, 8.83, 6.51]], "Sn": [[2.69, 4.5, 7.85], [0.62, 3.71, 11.76], [11.64, 10.71, 5.33], [8.46, 15.08, 10.7], [3.54, 14.24, 11.39], [5.62, 12.83, 8.24], [3.23, 3.89, 3.47], [11.98, 1.88, 13.21], [4.37, 0.21, 3.72], [0.58, 14.82, 8.25], [7.07, 7.47, 2.29], [11.0, 6.65, 3.78], [13.09, 10.94, 15.03]], "Te": [[9.23, 9.22, 4.06], [4.86, 14.87, 14.03], [1.16, 9.22, 12.56], [11.49, 14.55, 11.53], [14.98, 3.45, 7.36], [0.82, 6.51, 2.26], [3.09, 12.51, 14.61], [6.21, 2.67, 3.34], [8.97, 0.77, 4.01], [4.37, 8.65, 13.16], [7.32, 13.76, 13.3], [13.74, 12.82, 7.0], [9.9, 5.57, 14.44], [13.04, 3.87, 10.94], [2.86, 6.17, 5.34], [12.75, 5.4, 7.54], [12.97, 6.62, 11.74], [13.61, 8.53, 5.27], [6.05, 2.62, 6.28], [0.47, 0.77, 5.31], [4.6, 5.48, 11.1], [9.11, 5.25, 1.92], [6.61, 14.65, 5.86], [8.54, 6.73, 10.98], [12.59, 3.89, 3.53], [3.66, 9.01, 7.74], [0.7, 10.38, 6.36], [5.06, 5.52, 1.18], [13.61, 11.47, 9.63], [10.54, 12.11, 14.27], [10.12, 8.93, 11.45], [5.54, 0.27, 9.61], [12.29, 8.34, 1.15], [1.81, 13.71, 4.25], [5.8, 8.16, 9.27], [9.03, 1.24, 8.06], [8.7, 0.96, 15.01], [9.17, 11.25, 1.32], [0.32, 4.79, 4.75], [9.05, 2.62, 12.09], [0.11, 1.38, 13.46], [14.03, 0.75, 2.23], [11.57, 14.74, 7.18], [4.7, 9.67, 2.06], [6.5, 2.53, 0.24], [12.95, 0.77, 9.62], [11.45, 3.23, 5.95], [2.18, 10.19, 4.02], [14.25, 7.35, 9.37], [4.4, 2.88, 12.01], [12.18, 14.65, 0.44], [5.74, 5.5, 8.3], [2.4, 2.06, 10.17], [6.43, 6.54, 5.47], [14.13, 13.44, 13.98], [9.45, 3.56, 9.49], [9.03, 4.87, 5.47], [7.33, 6.26, 13.49], [4.67, 11.55, 10.9], [1.1, 10.22, 0.03], [2.54, 12.64, 7.39], [8.33, 11.04, 11.33], [13.53, 9.78, 12.24], [11.09, 9.82, 8.04], [2.9, 1.11, 1.26], [7.2, 12.36, 4.21], [8.54, 12.48, 8.94], [10.23, 7.18, 7.55], [1.78, 5.05, 14.02], [10.49, 1.98, 1.99], [1.72, 6.31, 10.12], [5.64, 13.3, 2.12], [0.48, 13.09, 10.87], [13.58, 11.99, 2.6], [8.15, 8.97, 15.04], [10.62, 13.71, 4.59], [12.95, 4.42, 0.19], [3.28, 1.95, 6.0], [5.42, 10.56, 5.76]]}}, "density": {"method": "The volume that VASP's r²SCAN+rVV10 gave after the learned potential's quench.", "known_error": "It was about 4% under the measured density in 32 chalcogenide glasses and films.", "g_per_cm3": 6.0}, "thermal_conductivity": {"method": "Calculated by the harmonic theory of Allen and Feldman, in r²SCAN+rVV10 without spin, by our plane-wave PAW DFT code. That relaxed the cell's atoms again at its volume, to 0.003 eV/Å, and found its force constants by perturbation theory, at 300 eV and Γ. They were interpolated to 4×4×4 wavevectors. The long-ranged forces of the Born charges are left out in this cell, where the filled and empty levels at that k-point, which may be a defect's, lie within 0.5 eV, and the levels there are smeared by 0.05 eV. A mode's diffusivity sums its couplings to the others by the heat flux, and we gave that sum's delta function a Gaussian's standard deviation of 0.26 meV, which is four spacings of the lower half of the modes. The modes have Bose–Einstein statistics, and the structure is frozen at every temperature. Anharmonicity, the long free paths of sound waves, any electrons' heat and a film's interfaces are left out.", "known_error": "It usually reads low, and it failed its check on changes. For about 35 chalcogenide glasses and films at room temperature, it gave a median of about 0.75 of the measured value, and 0.6 to 1.15 for eight in ten. Most bulk selenides read about 0.7, as did Ge₂Sb₂Te₅, the best-measured film, while one laboratory's films and two Te-rich glasses mostly read high. It followed the changes among bulk Ge–Ga–Se glasses, but among like tellurides it did worse than assuming none. Other temperatures are unchecked, and many such glasses soften or crystallise below 600 K.", "cautions": ["Some of these results are doubtful; see the notes after them."], "at_300_k_w_per_m_k": 0.174, "along_x_y_and_z_at_300_k_w_per_m_k": [0.186, 0.17, 0.165], "by_temperature_w_per_m_k": {"100 K": 0.163, "150 K": 0.17, "200 K": 0.172, "250 K": 0.173, "300 K": 0.174, "400 K": 0.174, "500 K": 0.175, "600 K": 0.175}, "notes_on_the_results": {"cautions": ["In this cell, some interpolated modes away from Γ are imaginary, and are left out."]}}, "notes_on_the_results": {"remarks": ["2 of the 6 melts showed Bragg peaks at first, and ended amorphous only when cooled again, faster."]}, "run_times": ["r²SCAN+rVV10 relaxation, perturbation theory and Allen–Feldman sums in our DFT code (100 atoms): 3,435 s on 16 vCPUs (AMD EPYC)."]}